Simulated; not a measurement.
{"material": "Nb3Au2", "space_group": "I4/mmm (139)", "method": "Plane-wave PAW DFT in our DFT code, on a perfect, fully ordered crystal, which may really be disordered, or stable only at another pressure or temperature. The main method, r²SCAN, relaxed it at 0 K within its space group, and searched its primitive cell for a lower electronic or magnetic state. Its Fermi surface is in r²SCAN, PBEsol, LAK (the meta-GGA of Lebeda, Aschebrock and Kümmel), HSE06 and r²SCAN with spin–orbit coupling, all from that structure and any moments, with no further search. Spin–orbit coupling is left out unless it's named. The interpolated bands were cut into sheets at a row of energies, for a thermal mean at 295 K, and Chambers's formula was summed over the electrons' semiclassical orbits on them, without magnetic breakdown. Except in any section on phonons, the scattering isn't calculated. Every state is assumed to have either the same mean free path λ or the same relaxation time, whose size then cancels from the weak-field Hall coefficient. In PBEsol, LAK and r²SCAN with spin–orbit coupling the sheets are the program's coarser ones, since the run with the usual ones failed. The Hall tensors for assumed scattering in PBEsol, LAK and r²SCAN with spin–orbit coupling, at 295 K, and any bands' parts of them, come instead from further runs, in which our own code summed the weak-field limit of Chambers's formula over the sheets' triangles, with no orbits. Those sheets were cut at the usual accuracy, though in PBEsol, LAK and r²SCAN with spin–orbit coupling without the program's optional refinement.", "definitions": "The Hall tensor R is that of E = (R B) × J, and is negative for electrons. Its mean is a third of its trace. The Hall density is 1/|eR|, from that mean, and counts the carriers only for a single round pocket. ρλ is the resistivity times an equal path, and its mean is that of the mean conductivity. The Hall mobility is the size of the mean R over the mean resistivity, so in an anisotropic metal it mixes directions. It's left out where the anisotropy is extreme, or puts it above the mobility for every choice of axes. The ballistic conductance is per area of the named plane. x lies along a, y in the plane of a and b, and z at right angles to both.", "tests": "Our tests, as shares of a Hall tensor's largest component (or of 0.5e-10 m³/C, if that is more), for assumed scattering: in the main method, finer meshes and sheets moved about 4,000 metals' tensors at 0 K by a median 0.3%, about one in 100 by over 10%, and the worst by 56%. Our own sum over the triangles stands in for the orbits where the usual sheets failed, where ρλ differs over tenfold between directions, or where the tensors at 0 and 295 K lie very far apart. In PBEsol, VASP with BoltzTraP2 repeated 131 cells of up to 8 atoms within a median 2.5% for equal paths and 5% for equal times, though a tenth were over about 20% off, and the worst 73%. The finer settings moved the mean transverse magnetoresistance at 100 T nm by a median 0.3% of itself and up to 20%, where it's over 0.001%. HSE06's k-mesh is twice as coarse as the others', and neither it nor the phonons' meshes were tested.", "lab_check": "Our Hall coefficients missed their lab check, which was fixed beforehand for equal paths. In 15 nonmagnetic compounds at room temperature, two of them silicides and none an aluminide, the main method's differed from the measured ones by a median 59%, with one sign wrong, and 5 of 14 elements' signs were wrong too. For equal times the compounds' differed by 57%, with no sign wrong. With the phonons' own scattering they differed by 39%, with no sign wrong, in the 14 that gave a value. Most of the measurements are of films or were read off figures, and three doubtful ones were left out. Other studies of three of our worst misses, which we looked for only afterwards, differ from those used by up to tenfold and lie nearer to ours, so these figures may overstate our errors up to twofold.", "doubts": ["Some of these results are doubtful; see the notes after them."], "with_the_phonons'_scattering": {"method": "The linearised Boltzmann equation was solved at 295 K, at each functional's own 0 K lattice and without spin–orbit coupling, with harmonic phonons and their couplings from density-functional perturbation theory. It leaves out thermal expansion, anharmonicity, defects and all other scattering. The mean free path is ρλ over the resistivity, averaged over three axes.", "by_method": {"r²SCAN": {"Hall_coefficient_1e-10_m3_C": {"field along a": 5.42, "field along c": 2.01, "mean": 4.29}, "resistivity_uohm_cm": {"along a": 26.2, "along c": 37.8, "mean": 29.2}, "mean_free_path_nm": 4.21, "Hall_mobility_cm2_V_s": 15.0, "cell_lengths_A": [3.402, 3.402, 15.285]}}, "the_resistivity's_lab_check": "This method missed its lab check. At room temperature the main method differed from the measured phonon-limited resistivities of 10 compounds by a factor of 1.6 on average (7 too low). Studies of one compound can differ by 70%. It differed from 16 less certain values, most of which include defects' resistance, by a factor of 1.9 on average (15 too low)."}, "Hall_coefficient_at_295_K_for_assumed_scattering_1e-10_m3_C": {"r²SCAN": {"equal_mean_free_paths": {"field along a": 1.33, "field along c": 1.47, "mean": 1.38}, "equal_relaxation_times": {"field along a": 2.28, "field along c": 1.68, "mean": 2.08}}, "PBEsol": {"equal_mean_free_paths": {"field along a": 1.31, "field along c": 1.41, "mean": 1.35}, "equal_relaxation_times": {"field along a": 2.6, "field along c": 1.85, "mean": 2.35}}, "LAK": {"equal_mean_free_paths": {"field along a": 1.38, "field along c": 1.82, "mean": 1.53}, "equal_relaxation_times": {"field along a": 1.96, "field along c": 1.76, "mean": 1.89}}, "HSE06": {"equal_mean_free_paths": {"field along a": 0.651, "field along c": 2.01, "mean": 1.1}, "equal_relaxation_times": {"field along a": 0.332, "field along c": 1.93, "mean": 0.863}}, "r²SCAN with spin–orbit coupling": {"equal_mean_free_paths": {"field along a": 1.03, "field along c": 1.77, "mean": 1.28}, "equal_relaxation_times": {"field along a": 2.03, "field along c": 1.86, "mean": 1.97}}}, "its_mean_for_equal_paths": {"sign": "All 5 methods with a value have it positive, though they share that assumption.", "range_across_methods_1e-10_m3_C": 0.43, "as_percent_of_their_mean_size": 32.0}, "from_that_mean": {"r²SCAN": {"sign": "as of holes", "Hall_density_1e22_per_cm3": 4.54, "Hall_density_per_atom": 0.803, "Hall_mobility_for_each_nm_of_path_cm2_V_s": 1.13}, "PBEsol": {"sign": "as of holes", "Hall_density_1e22_per_cm3": 4.63, "Hall_density_per_atom": 0.82, "Hall_mobility_for_each_nm_of_path_cm2_V_s": 1.12}, "LAK": {"sign": "as of holes", "Hall_density_1e22_per_cm3": 4.08, "Hall_density_per_atom": 0.721, "Hall_mobility_for_each_nm_of_path_cm2_V_s": 1.23}, "HSE06": {"sign": "as of holes", "Hall_density_1e22_per_cm3": 5.66, "Hall_density_per_atom": 1.0, "Hall_mobility_for_each_nm_of_path_cm2_V_s": 0.844}, "r²SCAN with spin–orbit coupling": {"sign": "as of holes", "Hall_density_1e22_per_cm3": 4.88, "Hall_density_per_atom": 0.863, "Hall_mobility_for_each_nm_of_path_cm2_V_s": 1.02}}, "by_band_in_r²SCAN_for_equal_paths": {"about": "The bands near the Fermi level, upwards in energy, but for those with next to no part. Two that a screw axis sticks together on a face of the zone count as one.", "bands": [{"percent_of_the_conductivity": 3.4, "part_of_the_mean_Hall_coefficient_1e-10_m3_C": 0.315}, {"percent_of_the_conductivity": 13.5, "part_of_the_mean_Hall_coefficient_1e-10_m3_C": 0.341}, {"percent_of_the_conductivity": 78.4, "part_of_the_mean_Hall_coefficient_1e-10_m3_C": 2.04}, {"percent_of_the_conductivity": 4.7, "part_of_the_mean_Hall_coefficient_1e-10_m3_C": -1.32}]}, "magnetoresistance": {"about": "The rise of the resistivity in a field, in % and to no finer than 0.001, for equal paths. It depends only on the field times the path. A mean is over fields and currents along x, y and z. These values have no lab check.", "transverse_mean": {"r²SCAN": {"100 T nm": 1.9, "1000 T nm": 45.0}, "PBEsol": {"100 T nm": 1.8, "1000 T nm": 44.0}, "LAK": {"100 T nm": 1.9, "1000 T nm": 47.0}, "HSE06": {"100 T nm": 2.0, "1000 T nm": 47.0}, "r²SCAN with spin–orbit coupling": {"100 T nm": 1.8, "1000 T nm": 45.0}}, "longitudinal_mean": {"r²SCAN": {"100 T nm": 1.0, "1000 T nm": 24.0}, "PBEsol": {"100 T nm": 0.98, "1000 T nm": 24.0}, "LAK": {"100 T nm": 1.0, "1000 T nm": 24.0}, "HSE06": {"100 T nm": 1.0, "1000 T nm": 25.0}, "r²SCAN with spin–orbit coupling": {"100 T nm": 0.93, "1000 T nm": 24.0}}, "in_r²SCAN_at_100_T_nm": {"field along x": {"current along x": 1.0, "current along y": 1.3, "current along z": 2.8}, "field along y": {"current along x": 1.3, "current along y": 1.0, "current along z": 2.8}, "field along z": {"current along x": 1.6, "current along y": 1.6, "current along z": 0.98}}}, "Fermi_surface": {"r²SCAN": {"rho_lambda_1e-16_ohm_m2": {"along a": 10.7, "along c": 16.9, "mean": 12.2}, "mean_speed_1e5_m_s": 4.54, "ballistic_conductance_1e15_S_m2": {"(001)": 0.479, "(100)": 0.669, "(110)": 0.66, "(101)": 0.662, "(111)": 0.658}}, "PBEsol": {"rho_lambda_1e-16_ohm_m2": {"along a": 10.5, "along c": 16.8, "mean": 12.0}, "mean_speed_1e5_m_s": 4.44, "ballistic_conductance_1e15_S_m2": {"(001)": 0.485, "(100)": 0.685, "(110)": 0.67, "(101)": 0.678, "(111)": 0.668}}, "LAK": {"rho_lambda_1e-16_ohm_m2": {"along a": 11.0, "along c": 17.1, "mean": 12.4}, "mean_speed_1e5_m_s": 4.4, "ballistic_conductance_1e15_S_m2": {"(001)": 0.475, "(100)": 0.651, "(110)": 0.647, "(101)": 0.645, "(111)": 0.644}}, "HSE06": {"rho_lambda_1e-16_ohm_m2": {"along a": 11.2, "along c": 19.6, "mean": 13.1}, "mean_speed_1e5_m_s": 5.01, "ballistic_conductance_1e15_S_m2": {"(001)": 0.427, "(100)": 0.632, "(110)": 0.622, "(101)": 0.626, "(111)": 0.62}}, "r²SCAN with spin–orbit coupling": {"rho_lambda_1e-16_ohm_m2": {"along a": 10.8, "along c": 18.5, "mean": 12.5}, "mean_speed_1e5_m_s": 4.33, "ballistic_conductance_1e15_S_m2": {"(001)": 0.45, "(100)": 0.657, "(110)": 0.651, "(101)": 0.65, "(111)": 0.649}}}, "at_0_K": {"Hall_coefficient_1e-10_m3_C": {"r²SCAN": {"equal_mean_free_paths": {"field along a": 1.75, "field along c": 1.37, "mean": 1.62}, "equal_relaxation_times": {"field along a": 3.04, "field along c": 1.67, "mean": 2.59}}}, "largest_change_of_a_component_with_finer_meshes_and_sheets_in_r²SCAN": {"equal_mean_free_paths": {"1e-10_m3_C": 0.002, "percent_of_the_largest_component": 0.1}, "equal_relaxation_times": {"1e-10_m3_C": 0.006, "percent_of_the_largest_component": 0.2}}}, "copper_calculated_likewise": {"Hall_coefficient_at_295_K_1e-10_m3_C": {"with_the_phonons'_scattering": {"r²SCAN": -0.399, "PBEsol": -0.389, "RPBE": -0.477}, "equal_mean_free_paths": {"r²SCAN": -0.357, "PBEsol": -0.358, "LAK": -0.35, "HSE06": -0.375}, "equal_relaxation_times": {"r²SCAN": -0.452, "PBEsol": -0.453, "LAK": -0.444, "HSE06": -0.472}}, "transverse_magnetoresistance_at_100_T_nm_percent": {"r²SCAN": 0.027, "PBEsol": 0.027, "LAK": 0.027, "HSE06": 0.028}}, "structure_in_r²SCAN": {"conventional_cell": {"lengths_A": [3.402, 3.402, 15.2853], "angles_deg": [90.0, 90.0, 90.0]}, "primitive_vectors_A": [[-1.701, 1.701, 7.6426], [1.701, -1.701, 7.6426], [1.701, 1.701, -7.6426]], "fractional_sites": [["Nb", 0.0, 0.0, 0.0], ["Nb", 0.3998, 0.3998, 0.0], ["Nb", 0.6002, 0.6002, 0.0], ["Au", 0.1993, 0.1993, 0.0], ["Au", 0.8007, 0.8007, 0.0]]}, "notes_on_the_results": {"doubts": ["In HSE06 the program warned of a possible lower state, with a gap or unpaired spins, though true metals can get that warning too. None was searched for."]}, "run_times": ["r²SCAN relaxation of the crystal, with a search for lower electronic states, in our DFT code (5 atoms): 588 s on 32 vCPUs (AMD EPYC).", "r²SCAN Fermi sheets at 295 K, with their orbits in a magnetic field, in our DFT code (5 atoms): 1,293 s on 16 vCPUs (AMD EPYC 9755).", "r²SCAN Fermi sheets at 0 K, with their orbits in a magnetic field, in our DFT code, 2 runs (5 atoms): 52 to 127 s each on 16 vCPUs (AMD EPYC, AMD EPYC 9755).", "Fermi sheets and their orbits in our DFT code, with no result as it ran out of memory, 2 runs: 199 to 286 s each on 16 vCPUs (AMD EPYC).", "PBEsol Fermi sheets at 295 K, with their orbits in a magnetic field, in our DFT code (5 atoms): 53 s on 16 vCPUs (AMD EPYC).", "LAK Fermi sheets at 295 K, with their orbits in a magnetic field, in our DFT code (5 atoms): 25 s on 16 vCPUs (AMD EPYC 9R45).", "HSE06 Fermi sheets at 295 K, with their orbits in a magnetic field, in our DFT code (5 atoms): 373 s on 16 vCPUs (Intel Xeon).", "r²SCAN with spin–orbit coupling Fermi sheets at 295 K, with their orbits in a magnetic field, in our DFT code, in which at least one calculation stopped for want of memory: 345 s on 16 vCPUs (Intel Xeon).", "r²SCAN with spin–orbit coupling Fermi sheets at 295 K, with their orbits in a magnetic field, in our DFT code (5 atoms): 171 s on 16 vCPUs (Intel Xeon).", "r²SCAN phonons and their Hall coefficient, in our DFT code (5 atoms): 4,129 s on 32 vCPUs (Intel Xeon).", "PBEsol Fermi sheets at 295 K, for the sum over their triangles, in our DFT code (5 atoms): 97 s on 16 vCPUs (Intel Xeon).", "LAK Fermi sheets at 295 K, for the sum over their triangles, in our DFT code (5 atoms): 103 s on 16 vCPUs (Intel Xeon).", "r²SCAN with spin–orbit coupling Fermi sheets at 295 K, for the sum over their triangles, in our DFT code (5 atoms): 138 s on 16 vCPUs (Intel Xeon)."]}